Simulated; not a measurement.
{"formula": "Nb6FeNi", "space_group": "I4/mmm", "property": "Bader charges", "method": {"name": "r²SCAN, with Bader's analysis of the density", "program": "our DFT code", "known_error": "In our tests on over 100 crystals, our DFT code's and VASP's mean charges of an element differed by 0.01 e in the median, and by about 0.3 e at most, in perchlorates, where our DFT code's match a calculation with all the electrons."}, "notes": ["Sites are numbered by element in the order of the structure's list, and are given only where an element's atoms differ by 0.05 e or more.", "A Bader charge is not an oxidation state: in a salt it's usually smaller, and in an alloy it also counts how the atoms share the space.", "Our own script averages the atoms' charges, and gives any maximum of the density on a bond between two like atoms of a non-metal or metalloid to those atoms.", "Electrons between the atoms, as in an electride, count as an atom's unless the density has a maximum there.", "The remaining notes are on the crystal's structure and ground state.", "r²SCAN puts the magnetic metals Cr, Fe and Co too low in energy beside many of their compounds, so one that has been made can seem unstable, most of all where that element is among its competing phases.", "r²SCAN can give a metal moments that are too large, or that the real one lacks, and can choose the wrong order."], "structure": {"cell": {"a": 4.599, "c": 12.369}, "sites": [["Nb", "4e", 0, 0, 0.2479], ["Nb", "8g", 0, 0.5, 0.119], ["Fe", "2a", 0, 0, 0], ["Ni", "2b", 0, 0, 0.5]], "relaxed_in": "r²SCAN", "starting_structure": "a calculated one from the Alexandria database"}, "values": {"mean_charges_e": {"Nb": 0.27, "Fe": -0.67, "Ni": -0.97}, "charges_of_unlike_sites_e": {"Nb1": 0.03, "Nb2": 0.4}, "mean_basin_volumes_Å3": {"Nb": 16.6, "Fe": 15.3, "Ni": 15.7}}, "ground_state": {"method": "r²SCAN", "program": "our DFT code", "energy_above_hull_meV_per_atom": 101, "magnetic_order": "antiferromagnetic"}, "notes_on_the_results": {"notes": ["The remaining notes are on the crystal's structure and ground state.", "Another structure of this formula, one built by analogy with a form of V₆FeNi, in space group Pm-3, lies 45 meV per atom below the crystal."]}, "run_times": {"this_property": ["Our DFT code, r²SCAN single point with Bader charges (16 atoms, 324 k-points, spin-polarised): 53 s on 16 vCPUs (Intel Xeon)."]}}